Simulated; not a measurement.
{"formula": "KNpPuCl6", "space_group": "P-31c", "property": "refractive index and optical absorption", "method": {"name": "r²SCAN+rVV10 by independent particles, moved to HSE06's gap, without excitons, local fields, phonons or spin–orbit coupling", "program": "dft", "known_error": "We have no test on magnets, and in our tests on 54 other crystals with direct gaps over 1.2 eV, it missed the refractive index measured below the gap by 3% on average."}, "notes": ["Spin–orbit coupling, which is left out, splits a partly filled f shell, and may change the gap and this spectrum markedly.", "The onsets share the error of HSE06's gap. We have no test on such magnets, and in our tests on four magnetic dioxides of actinides HSE06 missed the measured gap by 0.3 eV on average.", "The remaining notes are on the crystal's structure and ground state.", "A partly filled 5f shell has several states in r²SCAN, and a calculation can end in one that is up to 0.1 eV per atom above the lowest, with another gap and another ranking of the magnetic orders.", "The ground state's moments on neptunium and plutonium are the spins alone, without the orbital moments that spin–orbit coupling brings. The real moments on neptunium and plutonium, and their order, may be quite different, or they may vanish.", "r²SCAN puts the filled 5f levels of neptunium and plutonium too high and the empty ones too low, so the real gap may be much wider than r²SCAN's, as it was by 1.5 to 2 eV in our tests of three dioxides.", "r²SCAN+rVV10 can choose the wrong magnetic order, or give one to a crystal that really has none."], "caution": "Some of these results are doubtful; see the notes after them.", "values": {"refractive_index_at_long_wavelengths": 1.98, "electronic_permittivity": 3.9, "refractive_index_at_589_nm": 1.74, "refractive_index_at_589_nm_by_polarisation": {"across c": 1.72, "along c": 1.79}, "birefringence_at_long_wavelengths": 0.513, "birefringence_at_589_nm": 0.447, "abbe_number": null, "onset_of_direct_absorption_at_1_per_μm_eV": 1.43, "onset_above_band_gap_eV": 0.02, "onset_of_direct_absorption_at_10_per_μm_eV": 1.5, "direct_absorption_at_589_nm_per_μm": 3.0, "efficiency_of_an_ideal_solar_cell_0.5_μm_thick_by_direct_absorption_percent": 31.5}, "structure": {"cell": {"a": 7.283, "c": 12.663}, "sites": [["K", "2b", 0, 0, 0], ["Np", "2c", "1/3", "2/3", 0.25], ["Pu", "2d", "2/3", "1/3", 0.25], ["Cl", "12i", 0.005, 0.3638, 0.1287]], "relaxed_in": "r²SCAN+rVV10", "starting_structure": "a calculated one from the Alexandria database"}, "ground_state": {"method": "r²SCAN+rVV10", "program": "dft", "energy_above_hull_meV_per_atom": 93, "magnetic_order": "ferromagnetic", "kind_of_order_is_decided_in_this_method": false}, "notes_on_the_results": {"notes": ["Every transition is moved up by 1.01 eV, which makes the least direct gap 1.43 eV, as in HSE06. That is also its band gap, to within 0.02 eV.", "The transition across r²SCAN+rVV10's least direct gap, at M, is forbidden or nearly so: its Kane energy 2|p|²/m is under 0.01 eV. No transition at that point up to 3.0 eV higher has a mean Kane energy of 1 eV. But absorption is strong just above that gap, so the transition across the least direct gap doesn't describe the edge.", "Some polarisation reaches 1 per μm at 1.43 eV, and at 1.62 eV all of them do, a spread of 0.19 eV. By axis, it is first reached at 1.43 eV across c and 1.62 eV along c.", "Up to 8 eV, the mean ε₂, smoothed by 0.1 eV, has peaks of 5.2 at 1.6 eV, 1.4 at 2.5 eV and 1.1 at 3.6 eV.", "Light of 589 nm lies above the direct gap, so the index there is the real part of a complex one, which we haven't tested and which can change fast with the wavelength. The mean index rises by 0.2679 from 656 to 486 nm, for an Abbe number of 2.8, which doesn't count, since the crystal absorbs at or near those wavelengths.", "Sunlight (AM1.5G) offers 32.3 mA/cm² above the band gap of 1.41 eV, of which a film 500 nm thick on a mirror, with no reflection at its front, absorbs 30.7. With only the radiative loss of a perfect absorber with that gap, a film's efficiency would be 31.5%. That is as uncertain as the absorption near the edge.", "The shift exceeds the gap that it corrects, so the strength of the absorption near the edge is uncertain. Where that absorption is strong, the index is uncertain too, even at long wavelengths. In a magnet one shift for all transitions is crude, and those within an ion's own shell, which colour many such crystals, are missing. Its magnetic order, with its orbitals, has less symmetry than the given structure, and so adds to any difference between polarisations. Domains, or warmth, would average that part out. With Np and Pu, spin–orbit coupling could lower the edge by anything from almost nothing to about 1.2 eV, and no value from this spectrum is corrected for that. If p, d or f levels of Np and Pu form a band edge, spin–orbit coupling mixes them, which can brighten a weak or forbidden transition, though not one that parity forbids, and can shrink the spread between polarisations. r²SCAN+rVV10 misplaces the f levels of Np and Pu, so the transitions from or to them are unreliable.", "The order of its spins splits polarisations that the given structure makes alike, so the spread of the onsets is unsure, and the birefringence may owe something to that order.", "The remaining notes are on the crystal's structure and ground state.", "The magnetic order is undecided, since an order that lay near or below parallel spins in rougher runs has no final run on this structure.", "A distortion to a lower symmetry strains the crystal by up to 2.1% and shifts atoms by up to 0.07 Å, which is averaged out in the structure that is given."]}, "run_times": {"this_property": ["HSE06 single point with band energies, 2 runs (18 atoms, 18 k-points, bands at 6 k-points, spin-polarised): 5.8 to 18 min each on 32 vCPUs.", "PBEsol+U single point, 3 runs (18 atoms, 4 k-points, spin-polarised): 20 s to 3.1 min each on 4 vCPUs (Intel Xeon), summing to 4.5 min.", "PBEsol+U search for the lowest filling of the orbitals (18 atoms, 4 k-points, spin-polarised, light settings): 63 s on 4 vCPUs (Intel Xeon).", "r²SCAN+rVV10 single point with independent-particle optics, 2 runs (18 atoms, 60 k-points, spin-polarised): 4.6 min (1 k-point for the optics, 72 empty bands) and 42 min (149 empty bands, k·p interpolation between the k-points) on 16 vCPUs.", "Together these used 26 vCPU-hours."]}}